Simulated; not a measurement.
{"formula": "LaRhSb", "space_group": "Pnma", "property": "orbital make-up of the electronic states", "method": {"name": "r²SCAN, with Löwdin's projections of the states", "program": "our DFT code", "known_error": "In our tests on 61 crystals, our DFT code and VASP agreed within 0.05 eV on a centre and 1 point on a share nine times in ten, but another choice of orbitals often changes a share by 10 to 60% of itself, and typically moves a centre by 0.1 eV, or by 0.3 for an early metal's d and 0.7 for a metal's p."}, "notes": ["Our DFT code projects the states on free atoms' orbitals, made orthogonal by Löwdin's method, and our own script averages over energy, so counts and shares are approximate.", "A shell's centre is the mean energy of the middle 80% of its filled states, over all its element's atoms, and its marks are the means around their 10% and 90% points. Its count includes its share of the bonds, so a formally empty shell has one too.", "Energies are from the Fermi level, and states are counted down to −12 eV, or −17 for La 5d, Sb 5s and Sb 5p. A shell may have gaps between its marks, so its centre is a mean and needn't be a level. Weight in a distant band can pull a mark far out, and the centre too.", "Densities of states are of both spins, and are converged to about 5%, except beside narrow peaks and in dips. Those at the Fermi level are averaged over about 0.1 eV, so beside a steep edge they take in its tail.", "The rest of the states lies in shells that aren't named, such as most elements' outer s, or in no orbital, as between the atoms. Most metals' empty p shells aren't projected on, so their neighbours' counts and shares take in part of that weight.", "The d shell of La is wide enough to take in part of the neighbours' states, so its weight in the filled states and at the Fermi level can be too high.", "The f shell of La is empty in the free atom, so its count is mixed in from other states, and its weight in the filled states and at the Fermi level depends much on the projection.", "These states are calculated without spin–orbit coupling, which would split Sb 5p."], "caution": "The crystal's structure or ground state is in some doubt; see the notes after the results.", "values": {"filled_shells": {"La 5d": {"electrons_per_atom": 2.2, "centre_eV": -2.37, "lower_mark_eV": null, "upper_mark_eV": -0.4}, "La 4f": {"electrons_per_atom": 0.2, "centre_eV": -1.66, "lower_mark_eV": -4.2, "upper_mark_eV": -0.2}, "Rh 4d": {"electrons_per_atom": 8.4, "centre_eV": -2.11, "lower_mark_eV": -3.7, "upper_mark_eV": -0.8}, "Sb 5s": {"electrons_per_atom": 1.5, "centre_eV": -9.69, "lower_mark_eV": -10.1, "upper_mark_eV": -7.2}, "Sb 5p": {"electrons_per_atom": 3.4, "centre_eV": -3.13, "lower_mark_eV": -4.6, "upper_mark_eV": -0.6}}, "states_at_the_fermi_level_per_eV_per_atom": 0.74, "mean_states_per_eV_per_atom_in_ranges_from_the_fermi_level": {"−1.5 to 0 eV": 0.86, "−0.3 to 0 eV": 0.86, "0 to 0.3 eV": 0.58, "0 to 1.5 eV": 0.52}, "shares_at_the_fermi_level_percent": {"Rh 4d": 38, "La 5d": 25, "Sb 5p": 24, "La 4f": 5, "Sb 5s": 2, "the rest": 6}, "states_at_the_fermi_level_per_eV_per_atom_of_its_element": {"La 5d": 0.55, "La 4f": 0.11, "Rh 4d": 0.84, "Sb 5s": 0.033, "Sb 5p": 0.54}}, "structure": {"cell": {"a": 7.614, "b": 4.686, "c": 7.905}, "sites": [["La", "4c", 0.0177, 0.25, 0.1972], ["Rh", "4c", 0.3066, 0.25, 0.9142], ["Sb", "4c", 0.1842, 0.25, 0.5889]], "relaxed_in": "r²SCAN", "starting_structure": "a calculated one from the Materials Project"}, "ground_state": {"method": "r²SCAN", "program": "our DFT code", "energy_above_hull_meV_per_atom": 0, "magnetic_order": "none"}, "notes_on_the_results": {"notes": ["Part of La 5d lies far down, among the s bands, which pull its lower mark down to −7.0 eV, so that isn't given as a value.", "Within 1.5 eV of the Fermi level the density of states, per eV and atom and averaged over about 0.1 eV, is highest (1.35) at the lower end of that range. Within 1.5 eV of the Fermi level it is lowest (0.17) at +0.80 eV.", "The remaining notes are on the crystal's structure and ground state.", "Learned potentials relaxed some other structures of this formula and put them higher, and DFT didn't calculate them, so one may still be lower."]}, "run_times": {"this_property": ["Our DFT code, r²SCAN single point with density of states (12 atoms, 200 k-points, 1,134-point k-mesh for the density of states): 47 s on 16 vCPUs (AMD EPYC)."]}}